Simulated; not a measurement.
{"formula": "CeP2O6F2", "space_group": "P-3m1", "property": "spin–orbit splittings at the band edges", "method": {"name": "r²SCAN with spin–orbit coupling", "program": "dft", "known_error": "In our tests on 11 semiconductors with no atom heavier than tellurium, r²SCAN's split-off energies were typically 5% under the measured ones (in Carrier and Wei, arXiv:cond-mat/0403409), while its gaps are usually too narrow, and its spin splittings have had only one test against measurement (Sakano et al., arXiv:1205.3005)."}, "notes": ["The bands, and so the gap, were made self-consistent with spin–orbit coupling, with no atom moved.", "The crystal has an inversion, which with time reversal keeps every level twofold, so no band's spins are split.", "The remaining notes are on the crystal's structure and ground state.", "The gap in r²SCAN+rVV10 is typically 20 to 30% too narrow, by our tests."], "caution": "Some of these results are doubtful; see the notes after them.", "structure": {"cell": {"a": 5.784, "c": 5.218}, "sites": [["Ce", "1a", 0, 0, 0], ["P", "2d", "1/3", "2/3", 0.3077], ["O", "6i", 0.1875, 0.8125, 0.2318], ["F", "2d", "1/3", "2/3", 0.6057]], "relaxed_in": "r²SCAN+rVV10", "starting_structure": "a calculated one, made by putting other elements into a structure from the Materials Project or the Crystallography Open Database and relaxing it with the learned potential PET-OMat"}, "values": {"r²SCAN_gap_without_the_coupling_eV": 1.59, "r²SCAN_gap_with_the_coupling_eV": 1.5, "valence_top_at": "Γ", "conduction_bottom_at": "L", "valence_spin_splitting_meV": 0, "valence_spin_splitting_coefficient_α_eV_Å": 0, "conduction_spin_splitting_meV": 0, "conduction_spin_splitting_coefficient_α_eV_Å": 0}, "ground_state": {"method": "r²SCAN+rVV10", "program": "dft", "energy_above_hull_meV_per_atom": 0, "magnetic_order": "none"}, "notes_on_the_results": {"notes": ["Without the coupling, the conduction edge at A has three levels within 152 meV. With it, the second pair of levels there lies 226 meV higher than the first, and the third 302 meV higher. The closest fit to one threefold level has a split-off energy of 226 meV. That doesn't count as a value, since they may be unrelated f levels of Ce.", "Without the coupling, the valence edge isn't a threefold level that lies clear of the other bands, so it gets no split-off energy.", "The remaining notes are on the crystal's structure and ground state.", "The crystal's relaxation moved far from the starting structure."]}, "run_times": {"this_property": ["r²SCAN single point, 2 runs (11 atoms): 6 s (80 k-points) and 11 s (336 k-points) on 4 vCPUs (AMD EPYC).", "r²SCAN single point with band energies, 2 runs (11 atoms, 80 k-points): 7 s (bands at 6 k-points) and 10 s (bands at 52 k-points) on 4 vCPUs (Intel Xeon).", "r²SCAN+SOC single point with band energies (11 atoms, 80 k-points, with a search for the band edges over many further k-points): 5 s on 16 vCPUs (Intel Xeon).", "Together these used 3.6 vCPU-minutes."]}}